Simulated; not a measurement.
{"formula": "CoSi4", "space_group": "P3_121", "property": "relaxed structure and formation energy", "method": {"name": "r²SCAN", "program": "dft", "known_error": "On alloys and other crystals with few anions or none in our tests, it missed measured formation enthalpies by 0.05 eV per atom and volumes by 1.5% on average. Its competing phases and elements may have used one too. Put on one zero, their energies agreed within 0.13 meV per atom in nine of ten, but about one magnetic run in fifty ended in another state."}, "notes": ["A learned potential took the relaxation's first steps, and DFT finished it. No distortion of lower symmetry was looked for, except any that an order of spins or orbitals brings, so the crystal may be unstable against one.", "The hull is built from a list of measured and predicted phases of these elements, in the same method. Most of those were relaxed by a learned potential and then loosely by DFT, which in a few left the potential's cell as it was.", "In our tests the cohesive energies of 22 transition metals missed by 0.4 eV per atom on average, and a compound carries its elements' errors in proportion.", "The states at the Fermi level are averaged over about 0.1 eV.", "A label such as Si1 counts that element's sites, in the structure's order.", "The formation energy is relative to ferromagnetic fcc Co (lower in r²SCAN than its usual form) and diamond Si.", "Our list of phases has no other structure of this formula, so none was compared.", "r²SCAN puts the magnetic metals Cr, Fe and Co too low in energy beside many of their compounds, so one that has been made can seem unstable, most of all where that element is among its competing phases. In our tests, the formation energies of CoSb, Co₂P, Zr₂Co, HfCo₂, FeGe, FeSi and Cr₃Si lay about 0.1 to 0.2 eV per atom above measured ones, but those of Pt's alloys with Cr or Fe (CrPt₃, FePt, FePt₃ and Fe₃Pt) lay about as far below."], "values": {"formation_energy_eV_per_atom": -0.074, "energy_above_hull_meV_per_atom": 167, "cohesive_energy_eV_per_atom": 4.75, "band_gap_eV": 0.0, "states_at_fermi_level_per_eV_per_atom": 0.29, "unenhanced_sommerfeld_coefficient_mJ_per_K2_per_mol_of_atoms": 0.69, "density_g_per_cm3": 4.17, "volume_Å3_per_atom": 13.65, "magnetic_order": "none", "dimensions_of_bonding": 3, "is_polar": false, "nearest_neighbours_Å": {"Co–Si": 2.3}, "neighbours": {"Co": "8 Si (4 at 2.30, 2 at 2.34 and 2 at 2.38 Å)", "Si1": "2 Co at 2.30 Å and 7 Si at 2.48 to 2.64 Å", "Si2": "2 Co at 2.38 Å and 5 Si (2 at 2.41, 1 at 2.57 and 2 at 2.77 Å)", "Si3": "2 Co at 2.30 and 2.34 Å and 5 Si at 2.41 to 2.77 Å"}, "shortest_distances_of_other_pairs_Å": {"Co–Co": 3.92}, "lowest_mixture_of_other_formulas": [{"formula": "CoSi2", "space_group": "Fm-3m", "share_of_atoms": 0.6, "formation_energy_eV_per_atom": -0.401, "structure_is_from": "the Materials Project"}, {"formula": "Si", "share_of_atoms": 0.4}], "energy_above_that_mixture_meV_per_atom": 167}, "structure": {"cell": {"a": 5.713, "c": 7.243}, "sites": [["Co", "3a", 0.3115, 0, "1/3"], ["Si", "3b", 0.0569, 0, "5/6"], ["Si", "3b", 0.6077, 0, "5/6"], ["Si", "6c", 0.232, 0.4813, 0.9454]], "relaxed_in": "r²SCAN", "before_relaxation": {"source": "a guess, made by putting other elements into a known structure and scaling its cell", "space_group": "P3_121", "cell": {"a": 5.883, "c": 7.405}, "sites": [["Co", "3a", 0.3177, 0, "1/3"], ["Si", "3b", 0.0704, 0, "5/6"], ["Si", "3b", 0.6132, 0, "5/6"], ["Si", "6c", 0.2221, 0.4827, 0.9483]]}}, "notes_on_the_results": {"notes": ["No lower state came from starting with parallel spins."]}, "run_times": {"relaxation_and_ground_state": ["The learned potential PET-OMat, first guess at the structure, which DFT may not use (15 atoms): 12 s on 4 vCPUs (Intel Xeon).", "r²SCAN single point, 4 runs (15 atoms): from 10 s (144 k-points, light settings) to 20 s (144 k-points, spin-polarised, light settings) on 4 vCPUs (AMD EPYC), summing to 68 s.", "r²SCAN single point (15 atoms, 525 k-points): 9 s on 16 vCPUs (AMD EPYC).", "r²SCAN relaxation (15 atoms, 240 k-points, 5 steps): 6 s on 16 vCPUs (AMD EPYC).", "r²SCAN single point with band energies (15 atoms, 288 k-points, bands at 131 k-points): 15 s on 16 vCPUs (AMD EPYC).", "Together these used 13 vCPU-minutes."]}}